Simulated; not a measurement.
{"formula": "C3H5N3S", "space_group": "P2_1/c", "property": "effective masses", "method": {"name": "r²SCAN+rVV10 without spin–orbit coupling or phonons, as the bare bands' conductivity masses, averaged over each edge's carriers at 300 K", "program": "The DFT code and BoltzTraP2 26.3.1"}, "notes": ["A carrier's mass is the harmonic mean over directions.", "The distance to the next band is the least at one k-point, among the states within 0.1 eV of the edge.", "Values are capped at 50 mₑ. A heavier mass is only rough, and the interpolation's noise can make it far too light.", "Coordinates of k are in the reciprocal axes of the conventional cell.", "The remaining notes are on the crystal's structure and ground state.", "In a crystal of molecules, the gap in r²SCAN+rVV10 was typically 35 to 45% narrower than by G₀W₀ in our tests."], "structure": {"cell": {"a": 8.332, "b": 6.663, "c": 10.734, "beta": 119.3}, "sites": [["C", "4e", 0.1374, 0.2112, 0.334], ["C", "4e", 0.2268, 0.0182, 0.4004], ["C", "4e", 0.3446, 0.7109, 0.5348], ["H", "4e", -0.0124, 0.1965, 0.279], ["H", "4e", 0.1799, 0.2549, 0.2565], ["H", "4e", 0.1759, 0.1703, 0.9138], ["H", "4e", 0.3708, 0.5555, 0.7081], ["H", "4e", 0.4782, 0.0514, 0.1138], ["N", "4e", 0.3137, 0.5947, 0.8548], ["N", "4e", 0.38, 0.7303, 0.4282], ["N", "4e", 0.394, 0.5539, 0.6227], ["S", "4e", 0.2205, 0.5854, 0.0474]], "relaxed_in": "r²SCAN+rVV10", "starting_structure": "a measured one from the Crystallography Open Database"}, "values": {"electron_mass_mₑ": 4.8, "electron_masses_by_direction_mₑ": {"along b": 3.9, "at 5° from a": 4.6, "at 5° from the normal to the ab plane": 6.6}, "electron_density_of_states_mass_mₑ": 6.7, "effective_density_of_conduction_states_at_300_K_per_cm3": 4.4e+20, "conduction_bottom_at": "near k = (0, 0.44, 0)", "distance_to_the_next_conduction_band_eV": 0.0, "hole_mass_mₑ": 5.8, "hole_masses_by_direction_mₑ": {"along b": 2.2, "at 18° from c": 19, "at 18° from the normal to the bc plane": "over 50"}, "hole_density_of_states_mass_mₑ": 11, "effective_density_of_valence_states_at_300_K_per_cm3": 9e+20, "valence_top_at": "near k = (0.5, 0.44, 0)", "distance_to_the_next_valence_band_eV": 0.0}, "ground_state": {"method": "r²SCAN+rVV10", "program": "dft", "energy_above_hull_meV_per_atom": 193, "magnetic_order": "none"}, "notes_on_the_results": {"notes": ["Holes, whose edge lies at a point near k = (0.5, 0.44, 0): 2.23 mₑ along b, 18.6 at 18° from c and 57 at 18° from the normal to the bc plane, with a harmonic mean of 5.77. Their density-of-states mass, with all bands and valleys, is 10.9 mₑ. At the edge's own wavevector, the next band lies 0.02 eV lower. Among the states within 0.1 eV of the edge, that vertical distance falls to zero."], "on_the_method": {"known_error": "We have no test on crystals of molecules or on bands as narrow as its electrons' and holes', whose masses depend strongly on the functional, and whose real carriers often hop as small polarons."}}, "run_times": {"this_property": ["r²SCAN+rVV10 single point with band energies, 6 runs (48 atoms, 24 k-points): from 8 s (bands at 1 k-point) to 35 s (bands at 320 k-points) on 16 vCPUs (AMD EPYC), summing to 2.4 min.", "BoltzTraP2, band interpolation and Boltzmann transport (48 atoms, 8 bands, 528 irreducible k-points): 5 s on 4 vCPUs (AMD EPYC).", "Together these used 38 vCPU-minutes."]}}